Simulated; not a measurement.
{"material": "amorphous Ca₀.₅Si₀.₅O₁.₂₉N₀.₁₄ on 4H-SiC", "family": "amorphous insulators on GaN and silicon carbide", "design": {"channel": "4H-SiC", "host": "Si", "guest": "Ca", "share": 0.5, "nitrogen": 0.1}, "what": "one periodic stack of amorphous Ca₀.₅Si₀.₅O₁.₂₉N₀.₁₄ and 4H-SiC(0001), with two interfaces", "formula": "Ca23C120H24N8O69Si143", "method": "Quenched from the melt with the learned potential PET-MAD, and partly relaxed in r²SCAN with the channel's inner planes held. The barriers use this stack's line-up, HSE06 edges for the channel, and dielectric-dependent PBE0 edges for the vibrating glass. The channel is two mirrored halves, whose backs are capped with hydrogen and face each other across a gap.", "check_against_measurements": {"summary": "Barriers for holes were compared with 18 photoemission values from three groups, mostly of simple oxides on GaN. A change of insulator within one group's values was 0.63 eV off, against 1.03 eV for predicting no change, but among the metal oxides alone it was hardly better than predicting no change. Barriers for electrons failed the same check (1.6 eV off, no better than no change), and oxynitrides, the interface's own dipole and the other properties are unchecked.", "properties": {"barrier for holes": {"bar": "missed, with an error in a change of 0.63 eV, where 0.5 was allowed and predicting no change gives 1.03", "least_change_taken_as_resolved": "0.65 eV"}}, "failed": {"barrier for electrons": "an error in a change of 1.63 eV, against a bar of 0.50 and 1.60 for predicting no change"}}, "known_limit": "Against 12 measured cases on GaN and SiC, ten of this method's conduction edges were within about 0.8 eV, as often high as low. MgO's was about 3 eV too low, and that of an oxide of Al and Ti 1.5 eV too high. So a change in the barrier for electrons between insulators was no better than predicting none.", "caveats": ["By our own rule, a cell is partly crystallised if its cations' strongest Bragg peak is over half a perfect crystal's. Glassy ones have 0.15 to 0.4 of it, and some lie between.", "The hybrid's gaps of these glasses can miss those of real films by about 2 eV either way. Silica's is 9.9 eV against a measured 8.9 (Afanas'ev and Stesmans, 2000), and MgO's barriers on GaN are 2.3 eV for holes and 0.1 for electrons, against a measured 1.2 and 2.8 (Supardan and colleagues, 2019)."], "against_photoemission": "This very pair wasn't compared. In the check's SiO₂ on 4H-SiC, the insulator's conduction edge over the channel's valence edge is 0.13 eV above one group's measured value, and the barrier for holes is 0.88 eV above one group's measured value. Nitrogen moves the valence edge, and this design may miss by another amount.", "quench_ps": 13.8, "partly_crystallised": false, "strongest_bragg_peak_of_the_cations": 0.18, "barriers_ev": {"electrons": 2.029, "holes": 1.525}, "r2scan_gap_at_one_k_point_ev": 1.246, "largest_force_left_ev_angstrom": 0.083, "structure_from_learned_potential": {"lattice_angstrom": [[9.228, 5.328, 0.0], [-9.228, 5.328, 0.0], [0.0, 0.0, 48.931]], "sites_fractional": [["Si", 0.0049, 0.5022, 0.5598], ["Si", 0.1656, 0.8365, 0.5583], ["Si", 0.9945, 0.0012, 0.5608], ["Si", 0.1675, 0.338, 0.5622], ["Si", 0.3356, 0.67, 0.5581], ["Si", 0.33, 0.1669, 0.5586], ["Si", 0.5028, 0.5038, 0.56], ["Si", 0.6706, 0.8383, 0.5607], ["Si", 0.4945, 0.0017, 0.5635], ["Si", 0.6672, 0.3367, 0.5597], ["Si", 0.8345, 0.67, 0.5578], ["Si", 0.835, 0.1662, 0.5623], ["C", 0.1672, 0.6696, 0.5466], ["C", 0.333, 0.0018, 0.5463], ["C", 0.1632, 0.1688, 0.5482], ["C", 0.3359, 0.5018, 0.5472], ["C", 0.5029, 0.8388, 0.5485], ["C", 0.4996, 0.3352, 0.5474], ["C", 0.667, 0.6701, 0.5468], ["C", 0.8326, 0.0019, 0.5468], ["C", 0.6655, 0.1678, 0.5495], ["C", 0.8362, 0.5019, 0.5472], ["C", 0.9992, 0.8369, 0.5469], ["C", 0.9998, 0.3344, 0.5477], ["Si", 0.1665, 0.6669, 0.5081], ["Si", 0.3339, 0.0003, 0.5083], ["Si", 0.1653, 0.1671, 0.5091], ["Si", 0.3337, 0.4998, 0.5087], ["Si", 0.5011, 0.8351, 0.5092], ["Si", 0.4998, 0.3334, 0.5085], ["Si", 0.6663, 0.6677, 0.5083], ["Si", 0.8333, 0.0006, 0.5087], ["Si", 0.6662, 0.1665, 0.5097], ["Si", 0.8341, 0.4997, 0.5084], ["Si", 0.9998, 0.8345, 0.5082], ["Si", 0.9997, 0.333, 0.5091], ["C", 0.1667, 0.5, 0.4959], ["C", 0.3333, 0.8333, 0.4959], ["C", 0.1667, 1.0, 0.4959], ["C", 0.3333, 0.3333, 0.4959], ["C", 0.5, 0.6667, 0.4959], ["C", 0.5, 0.1667, 0.4959], ["C", 0.6667, 0.5, 0.4959], ["C", 0.8333, 0.8333, 0.4959], ["C", 0.6667, 1.0, 0.4959], ["C", 0.8333, 0.3333, 0.4959], ["C", 0.0, 0.6667, 0.4959], ["C", 0.0, 0.1667, 0.4959], ["Si", 0.1667, 0.5, 0.4571], ["Si", 0.3333, 0.8333, 0.4571], ["Si", 0.1667, 1.0, 0.4571], ["Si", 0.3333, 0.3333, 0.4571], ["Si", 0.5, 0.6667, 0.4571], ["Si", 0.5, 0.1667, 0.4571], ["Si", 0.6667, 0.5, 0.4571], ["Si", 0.8333, 0.8333, 0.4571], ["Si", 0.6667, 1.0, 0.4571], ["Si", 0.8333, 0.3333, 0.4571], ["Si", 0.0, 0.6667, 0.4571], ["Si", 0.0, 0.1667, 0.4571], ["C", 0.1667, 0.6667, 0.4443], ["C", 0.3333, 0.0, 0.4443], ["C", 0.1667, 0.1667, 0.4443], ["C", 0.3333, 0.5, 0.4443], ["C", 0.5, 0.8333, 0.4443], ["C", 0.5, 0.3333, 0.4443], ["C", 0.6667, 0.6667, 0.4443], ["C", 0.8333, 0.0, 0.4443], ["C", 0.6667, 0.1667, 0.4443], ["C", 0.8333, 0.5, 0.4443], ["C", 0.0, 0.8333, 0.4443], ["C", 0.0, 0.3333, 0.4443], ["Si", 0.1667, 0.6667, 0.4057], ["Si", 0.3333, 0.0, 0.4057], ["Si", 0.1667, 0.1667, 0.4057], ["Si", 0.3333, 0.5, 0.4057], ["Si", 0.5, 0.8333, 0.4057], ["Si", 0.5, 0.3333, 0.4057], ["Si", 0.6667, 0.6667, 0.4057], ["Si", 0.8333, 0.0, 0.4057], ["Si", 0.6667, 0.1667, 0.4057], ["Si", 0.8333, 0.5, 0.4057], ["Si", 0.0, 0.8333, 0.4057], ["Si", 0.0, 0.3333, 0.4057], ["C", 1.0, 0.5, 0.3929], ["C", 0.1667, 0.8333, 0.3929], ["C", 0.0, 0.0, 0.3929], ["C", 0.1667, 0.3333, 0.3929], ["C", 0.3333, 0.6667, 0.3929], ["C", 0.3333, 0.1667, 0.3929], ["C", 0.5, 0.5, 0.3929], ["C", 0.6667, 0.8333, 0.3929], ["C", 0.5, 1.0, 0.3929], ["C", 0.6667, 0.3333, 0.3929], ["C", 0.8333, 0.6667, 0.3929], ["C", 0.8333, 0.1667, 0.3929], ["Si", 1.0, 0.5, 0.3542], ["Si", 0.1667, 0.8333, 0.3542], ["Si", 0.0, 0.0, 0.3542], ["Si", 0.1667, 0.3333, 0.3542], ["Si", 0.3333, 0.6667, 0.3542], ["Si", 0.3333, 0.1667, 0.3542], ["Si", 0.5, 0.5, 0.3542], ["Si", 0.6667, 0.8333, 0.3542], ["Si", 0.5, 1.0, 0.3542], ["Si", 0.6667, 0.3333, 0.3542], ["Si", 0.8333, 0.6667, 0.3542], ["Si", 0.8333, 0.1667, 0.3542], ["C", 0.1667, 0.6667, 0.3413], ["C", 0.3333, 0.0, 0.3413], ["C", 0.1667, 0.1667, 0.3413], ["C", 0.3333, 0.5, 0.3413], ["C", 0.5, 0.8333, 0.3413], ["C", 0.5, 0.3333, 0.3413], ["C", 0.6667, 0.6667, 0.3413], ["C", 0.8333, 0.0, 0.3413], ["C", 0.6667, 0.1667, 0.3413], ["C", 0.8333, 0.5, 0.3413], ["C", 0.0, 0.8333, 0.3413], ["C", 0.0, 0.3333, 0.3413], ["H", 0.1667, 0.6667, 0.3195], ["H", 0.3333, 0.0, 0.3195], ["H", 0.1667, 0.1667, 0.3195], ["H", 0.3333, 0.5, 0.3195], ["H", 0.5, 0.8333, 0.3195], ["H", 0.5, 0.3333, 0.3195], ["H", 0.6667, 0.6667, 0.3195], ["H", 0.8333, 0.0, 0.3195], ["H", 0.6667, 0.1667, 0.3195], ["H", 0.8333, 0.5, 0.3195], ["H", 0.0, 0.8333, 0.3195], ["H", 0.0, 0.3333, 0.3195], ["Si", 0.0054, 0.5058, 0.9985], ["Si", 0.1717, 0.8384, 1.0], ["Si", 0.9938, 0.9995, 0.9988], ["Si", 0.1675, 0.3329, 0.9975], ["Si", 0.3346, 0.673, 0.9998], ["Si", 0.3397, 0.174, 0.0015], ["Si", 0.4992, 0.5012, 0.0006], ["Si", 0.6632, 0.8403, 0.9995], ["Si", 0.5013, 0.0045, 0.0016], ["Si", 0.6663, 0.3365, 0.0005], ["Si", 0.8357, 0.6699, 0.0069], ["Si", 0.8353, 0.169, 0.9967], ["C", 0.1688, 0.6707, 0.0129], ["C", 0.3357, 0.0055, 0.0136], ["C", 0.166, 0.1652, 0.0118], ["C", 0.3338, 0.5036, 0.0118], ["C", 0.4999, 0.8361, 0.014], ["C", 0.5029, 0.3389, 0.0145], ["C", 0.6674, 0.6721, 0.0114], ["C", 0.8308, 0.0021, 0.0122], ["C", 0.6703, 0.1717, 0.0121], ["C", 0.835, 0.502, 0.0126], ["C", 0.0019, 0.8368, 0.0129], ["C", 0.0007, 0.3354, 0.0114], ["Si", 0.1675, 0.6669, 0.0513], ["Si", 0.3338, 0.0009, 0.0518], ["Si", 0.1661, 0.1665, 0.0509], ["Si", 0.3324, 0.5001, 0.0509], ["Si", 0.5, 0.8338, 0.0519], ["Si", 0.4999, 0.3337, 0.0523], ["Si", 0.6662, 0.6679, 0.0519], ["Si", 0.8329, 0.0013, 0.051], ["Si", 0.6679, 0.1676, 0.0511], ["Si", 0.8339, 0.4995, 0.052], ["Si", 0.001, 0.8346, 0.0521], ["Si", 0.0002, 0.3334, 0.0503], ["C", 0.1667, 0.5, 0.0642], ["C", 0.3333, 0.8333, 0.0642], ["C", 0.1667, 1.0, 0.0642], ["C", 0.3333, 0.3333, 0.0642], ["C", 0.5, 0.6667, 0.0642], ["C", 0.5, 0.1667, 0.0642], ["C", 0.6667, 0.5, 0.0642], ["C", 0.8333, 0.8333, 0.0642], ["C", 0.6667, 1.0, 0.0642], ["C", 0.8333, 0.3333, 0.0642], ["C", 0.0, 0.6667, 0.0642], ["C", 0.0, 0.1667, 0.0642], ["Si", 0.1667, 0.5, 0.1029], ["Si", 0.3333, 0.8333, 0.1029], ["Si", 0.1667, 1.0, 0.1029], ["Si", 0.3333, 0.3333, 0.1029], ["Si", 0.5, 0.6667, 0.1029], ["Si", 0.5, 0.1667, 0.1029], ["Si", 0.6667, 0.5, 0.1029], ["Si", 0.8333, 0.8333, 0.1029], ["Si", 0.6667, 1.0, 0.1029], ["Si", 0.8333, 0.3333, 0.1029], ["Si", 0.0, 0.6667, 0.1029], ["Si", 0.0, 0.1667, 0.1029], ["C", 0.1667, 0.6667, 0.1158], ["C", 0.3333, 0.0, 0.1158], ["C", 0.1667, 0.1667, 0.1158], ["C", 0.3333, 0.5, 0.1158], ["C", 0.5, 0.8333, 0.1158], ["C", 0.5, 0.3333, 0.1158], ["C", 0.6667, 0.6667, 0.1158], ["C", 0.8333, 0.0, 0.1158], ["C", 0.6667, 0.1667, 0.1158], ["C", 0.8333, 0.5, 0.1158], ["C", 0.0, 0.8333, 0.1158], ["C", 0.0, 0.3333, 0.1158], ["Si", 0.1667, 0.6667, 0.1544], ["Si", 0.3333, 0.0, 0.1544], ["Si", 0.1667, 0.1667, 0.1544], ["Si", 0.3333, 0.5, 0.1544], ["Si", 0.5, 0.8333, 0.1544], ["Si", 0.5, 0.3333, 0.1544], ["Si", 0.6667, 0.6667, 0.1544], ["Si", 0.8333, 0.0, 0.1544], ["Si", 0.6667, 0.1667, 0.1544], ["Si", 0.8333, 0.5, 0.1544], ["Si", 0.0, 0.8333, 0.1544], ["Si", 0.0, 0.3333, 0.1544], ["C", 1.0, 0.5, 0.1671], ["C", 0.1667, 0.8333, 0.1671], ["C", 0.0, 0.0, 0.1671], ["C", 0.1667, 0.3333, 0.1671], ["C", 0.3333, 0.6667, 0.1671], ["C", 0.3333, 0.1667, 0.1671], ["C", 0.5, 0.5, 0.1671], ["C", 0.6667, 0.8333, 0.1671], ["C", 0.5, 1.0, 0.1671], ["C", 0.6667, 0.3333, 0.1671], ["C", 0.8333, 0.6667, 0.1671], ["C", 0.8333, 0.1667, 0.1671], ["Si", 1.0, 0.5, 0.2058], ["Si", 0.1667, 0.8333, 0.2058], ["Si", 0.0, 0.0, 0.2058], ["Si", 0.1667, 0.3333, 0.2058], ["Si", 0.3333, 0.6667, 0.2058], ["Si", 0.3333, 0.1667, 0.2058], ["Si", 0.5, 0.5, 0.2058], ["Si", 0.6667, 0.8333, 0.2058], ["Si", 0.5, 1.0, 0.2058], ["Si", 0.6667, 0.3333, 0.2058], ["Si", 0.8333, 0.6667, 0.2058], ["Si", 0.8333, 0.1667, 0.2058], ["C", 0.1667, 0.6667, 0.2187], ["C", 0.3333, 0.0, 0.2187], ["C", 0.1667, 0.1667, 0.2187], ["C", 0.3333, 0.5, 0.2187], ["C", 0.5, 0.8333, 0.2187], ["C", 0.5, 0.3333, 0.2187], ["C", 0.6667, 0.6667, 0.2187], ["C", 0.8333, 0.0, 0.2187], ["C", 0.6667, 0.1667, 0.2187], ["C", 0.8333, 0.5, 0.2187], ["C", 0.0, 0.8333, 0.2187], ["C", 0.0, 0.3333, 0.2187], ["H", 0.1667, 0.6667, 0.2406], ["H", 0.3333, 0.0, 0.2406], ["H", 0.1667, 0.1667, 0.2406], ["H", 0.3333, 0.5, 0.2406], ["H", 0.5, 0.8333, 0.2406], ["H", 0.5, 0.3333, 0.2406], ["H", 0.6667, 0.6667, 0.2406], ["H", 0.8333, 0.0, 0.2406], ["H", 0.6667, 0.1667, 0.2406], ["H", 0.8333, 0.5, 0.2406], ["H", 0.0, 0.8333, 0.2406], ["H", 0.0, 0.3333, 0.2406], ["O", 0.2847, 0.4055, 0.8516], ["Si", 0.4496, 0.4598, 0.7764], ["O", 0.6275, 0.6165, 0.8573], ["Si", 0.0715, 0.8516, 0.6987], ["O", 0.5095, 0.4906, 0.9674], ["O", 0.9915, 0.7441, 0.7258], ["N", 0.4216, 0.6574, 0.8225], ["O", 0.535, 0.5122, 0.5937], ["O", 0.064, 0.0013, 0.7013], ["O", 0.8149, 0.5018, 0.7551], ["Ca", 0.8026, 0.5375, 0.677], ["O", 0.4995, 0.9923, 0.9684], ["N", 0.4888, 0.8806, 0.9197], ["O", 0.6694, 0.2176, 0.748], ["O", 0.4113, 0.3094, 0.6492], ["O", 0.3169, 0.1475, 0.5922], ["Si", 0.1595, 0.1836, 0.7031], ["O", 0.6775, 0.3698, 0.5937], ["O", 0.9222, 0.3231, 0.7717], ["O", 0.6856, 0.9747, 0.6387], ["Si", 0.3496, 0.3589, 0.6741], ["Ca", 0.2259, 0.8025, 0.7519], ["Si", 0.2423, 0.8711, 0.849], ["O", 0.6347, 0.8403, 0.9654], ["Ca", 0.2231, 0.5706, 0.8706], ["O", 0.5047, 0.7505, 0.874], ["Si", 0.4907, 0.8521, 0.9523], ["Ca", 0.5478, 0.3208, 0.7265], ["Si", 0.5127, 0.3521, 0.9538], ["Ca", 0.1747, 0.0286, 0.9446], ["Si", 0.1852, 0.5145, 0.6069], ["N", 0.9229, 0.3807, 0.717], ["Ca", 0.5496, 0.682, 0.714], ["O", 0.1721, 0.325, 0.9652], ["Ca", 0.4388, 0.1252, 0.666], ["O", 0.0781, 0.8377, 0.9139], ["Ca", 0.8767, 0.27, 0.8159], ["O", 0.4199, 0.5235, 0.683], ["O", 0.9721, 0.9792, 0.966], ["O", 0.4328, 0.97, 0.7661], ["O", 0.3043, 0.823, 0.8758], ["O", 0.6738, 0.9642, 0.752], ["Si", 0.8423, 0.357, 0.7473], ["Si", 0.3747, 0.8656, 0.6986], ["O", 0.6995, 0.5663, 0.715], ["O", 0.7943, 0.767, 0.753], ["O", 0.9082, 0.5033, 0.8149], ["O", 0.513, 0.3505, 0.9218], ["Ca", 0.4526, 0.8056, 0.628], ["N", 0.8361, 0.1517, 0.5968], ["O", 0.8269, 0.1368, 0.683], ["O", 0.3215, 0.6593, 0.5915], ["O", 0.0016, 0.7629, 0.6717], ["O", 0.4281, 0.5568, 0.7529], ["Ca", 0.8676, 0.9963, 0.7292], ["Ca", 0.1503, 0.6958, 0.9325], ["O", 0.0082, 0.5203, 0.9661], ["Ca", 0.9893, 0.8182, 0.6271], ["O", 0.1634, 0.8523, 0.592], ["O", 0.9208, 0.4028, 0.6634], ["O", 0.686, 0.8495, 0.5948], ["Ca", 0.1602, 0.4248, 0.7557], ["Ca", 0.1771, 0.1921, 0.6271], ["Si", 0.0996, 0.9578, 0.8916], ["O", 0.2434, 0.9079, 0.7045], ["O", 0.291, 0.3963, 0.7943], ["Ca", 0.8525, 0.8061, 0.8546], ["O", 0.1096, 0.5082, 0.9073], ["Si", 0.3091, 0.9993, 0.6057], ["O", 0.7331, 0.5428, 0.6364], ["Ca", 0.8199, 0.9722, 0.9335], ["Ca", 0.8385, 0.3345, 0.6213], ["O", 0.7398, 0.8686, 0.6883], ["Ca", 0.1635, 0.5017, 0.6802], ["Si", 0.2952, 0.4833, 0.8226], ["O", 0.9489, 0.9647, 0.892], ["O", 0.4687, 0.327, 0.7668], ["Si", 0.5619, 0.715, 0.8442], ["O", 0.1011, 0.2129, 0.7312], ["N", 0.4583, 0.9916, 0.598], ["O", 0.1781, 0.8523, 0.9677], ["O", 0.3176, 0.7111, 0.7132], ["O", 0.9125, 0.0016, 0.6416], ["O", 0.1111, 0.9005, 0.8599], ["O", 0.5891, 0.5588, 0.7952], ["Ca", 0.612, 0.7786, 0.7857], ["O", 0.0298, 0.5097, 0.5941], ["O", 0.3722, 0.2006, 0.9676], ["Si", 0.8207, 0.6464, 0.7388], ["O", 0.8252, 0.66, 0.5915], ["O", 0.8349, 0.1576, 0.9636], ["O", 0.9711, 0.9899, 0.5946], ["O", 0.4114, 0.8878, 0.6671], ["O", 0.3723, 0.0104, 0.835], ["O", 0.5251, 0.2558, 0.8628], ["Si", 0.5712, 0.0339, 0.7471], ["Si", 0.8148, 0.9997, 0.6117], ["N", 0.1629, 0.2755, 0.6745], ["O", 0.3416, 0.2405, 0.7012], ["Si", 0.4849, 0.8836, 0.8852], ["O", 0.5114, 0.0004, 0.7148], ["O", 0.1414, 0.62, 0.779], ["N", 0.5822, 0.0473, 0.872], ["O", 0.6526, 0.3467, 0.9672], ["O", 0.2158, 0.5708, 0.6375], ["O", 0.6499, 0.2008, 0.8213], ["Si", 0.0797, 0.5867, 0.8095], ["Ca", 0.4593, 0.4047, 0.8767], ["O", 0.1266, 0.4694, 0.823], ["Si", 0.6809, 0.5187, 0.6059], ["Si", 0.5399, 0.1301, 0.8468], ["Ca", 0.0189, 0.355, 0.9401], ["O", 0.7053, 0.8531, 0.8303], ["O", 0.6683, 0.2784, 0.6862], ["Si", 0.7871, 0.9901, 0.6653], ["Si", 0.8298, 0.2924, 0.6885], ["Ca", 0.6713, 0.4047, 0.7994], ["O", 0.2457, 0.999, 0.6356], ["Ca", 0.486, 0.1428, 0.9043], ["N", 0.178, 0.3615, 0.5966], ["O", 0.2485, 0.1028, 0.9], ["O", 0.158, 0.7303, 0.8296], ["O", 0.3518, 0.7035, 0.9661]]}, "structure_after_r2scan": {"lattice_angstrom": [[9.228, 5.328, 0.0], [-9.228, 5.328, 0.0], [0.0, 0.0, 48.931]], "sites_fractional": [["Si", 0.0038, 0.4982, 0.5599], ["Si", 0.1642, 0.8322, 0.558], ["Si", 0.9941, 0.9976, 0.5607], ["Si", 0.1671, 0.334, 0.5621], ["Si", 0.3342, 0.6659, 0.5584], ["Si", 0.329, 0.1629, 0.5587], ["Si", 0.5026, 0.5, 0.5602], ["Si", 0.6693, 0.8341, 0.5605], ["Si", 0.4935, 0.9979, 0.5636], ["Si", 0.6666, 0.3327, 0.5595], ["Si", 0.8334, 0.6662, 0.5581], ["Si", 0.8342, 0.1619, 0.5626], ["C", 0.1664, 0.6661, 0.5466], ["C", 0.3321, 0.9984, 0.5463], ["C", 0.1631, 0.1654, 0.5481], ["C", 0.3358, 0.499, 0.5473], ["C", 0.5015, 0.8349, 0.5486], ["C", 0.4986, 0.3314, 0.5475], ["C", 0.6665, 0.6668, 0.5469], ["C", 0.8319, 0.9984, 0.5468], ["C", 0.6653, 0.1644, 0.5495], ["C", 0.8357, 0.499, 0.5472], ["C", 0.9981, 0.8331, 0.5469], ["C", 0.9989, 0.3307, 0.5477], ["Si", 0.1663, 0.6663, 0.5082], ["Si", 0.3338, 0.9998, 0.5084], ["Si", 0.1652, 0.1665, 0.5091], ["Si", 0.334, 0.4994, 0.5088], ["Si", 0.5008, 0.8344, 0.5093], ["Si", 0.4994, 0.3328, 0.5086], ["Si", 0.6662, 0.6671, 0.5085], ["Si", 0.8332, 0.0001, 0.5087], ["Si", 0.6662, 0.1657, 0.5097], ["Si", 0.8343, 0.4993, 0.5085], ["Si", 0.9994, 0.8338, 0.5083], ["Si", 0.9994, 0.3323, 0.5092], ["C", 0.1667, 0.5, 0.4959], ["C", 0.3333, 0.8333, 0.4959], ["C", 0.1667, 1.0, 0.4959], ["C", 0.3333, 0.3333, 0.4959], ["C", 0.5, 0.6667, 0.4959], ["C", 0.5, 0.1667, 0.4959], ["C", 0.6667, 0.5, 0.4959], ["C", 0.8333, 0.8333, 0.4959], ["C", 0.6667, 1.0, 0.4959], ["C", 0.8333, 0.3333, 0.4959], ["C", 0.0, 0.6667, 0.4959], ["C", 0.0, 0.1667, 0.4959], ["Si", 0.1667, 0.5, 0.4571], ["Si", 0.3333, 0.8333, 0.4571], ["Si", 0.1667, 1.0, 0.4571], ["Si", 0.3333, 0.3333, 0.4571], ["Si", 0.5, 0.6667, 0.4571], ["Si", 0.5, 0.1667, 0.4571], ["Si", 0.6667, 0.5, 0.4571], ["Si", 0.8333, 0.8333, 0.4571], ["Si", 0.6667, 1.0, 0.4571], ["Si", 0.8333, 0.3333, 0.4571], ["Si", 0.0, 0.6667, 0.4571], ["Si", 0.0, 0.1667, 0.4571], ["C", 0.1667, 0.6667, 0.4443], ["C", 0.3333, 0.0, 0.4443], ["C", 0.1667, 0.1667, 0.4443], ["C", 0.3333, 0.5, 0.4443], ["C", 0.5, 0.8333, 0.4443], ["C", 0.5, 0.3333, 0.4443], ["C", 0.6667, 0.6667, 0.4443], ["C", 0.8333, 0.0, 0.4443], ["C", 0.6667, 0.1667, 0.4443], ["C", 0.8333, 0.5, 0.4443], ["C", 0.0, 0.8333, 0.4443], ["C", 0.0, 0.3333, 0.4443], ["Si", 0.1667, 0.6667, 0.4057], ["Si", 0.3333, 0.0, 0.4057], ["Si", 0.1667, 0.1667, 0.4057], ["Si", 0.3333, 0.5, 0.4057], ["Si", 0.5, 0.8333, 0.4057], ["Si", 0.5, 0.3333, 0.4057], ["Si", 0.6667, 0.6667, 0.4057], ["Si", 0.8333, 0.0, 0.4057], ["Si", 0.6667, 0.1667, 0.4057], ["Si", 0.8333, 0.5, 0.4057], ["Si", 0.0, 0.8333, 0.4057], ["Si", 0.0, 0.3333, 0.4057], ["C", 1.0, 0.5, 0.3929], ["C", 0.1667, 0.8333, 0.3929], ["C", 0.0, 0.0, 0.3929], ["C", 0.1667, 0.3333, 0.3929], ["C", 0.3333, 0.6667, 0.3929], ["C", 0.3333, 0.1667, 0.3929], ["C", 0.5, 0.5, 0.3929], ["C", 0.6667, 0.8333, 0.3929], ["C", 0.5, 1.0, 0.3929], ["C", 0.6667, 0.3333, 0.3929], ["C", 0.8333, 0.6667, 0.3929], ["C", 0.8333, 0.1667, 0.3929], ["Si", 1.0, 0.5, 0.3542], ["Si", 0.1667, 0.8333, 0.3542], ["Si", 0.0, 0.0, 0.3542], ["Si", 0.1667, 0.3333, 0.3542], ["Si", 0.3333, 0.6667, 0.3542], ["Si", 0.3333, 0.1667, 0.3542], ["Si", 0.5, 0.5, 0.3542], ["Si", 0.6667, 0.8333, 0.3542], ["Si", 0.5, 1.0, 0.3542], ["Si", 0.6667, 0.3333, 0.3542], ["Si", 0.8333, 0.6667, 0.3542], ["Si", 0.8333, 0.1667, 0.3542], ["C", 0.1667, 0.6667, 0.3413], ["C", 0.3333, 0.0, 0.3413], ["C", 0.1667, 0.1667, 0.3413], ["C", 0.3333, 0.5, 0.3413], ["C", 0.5, 0.8333, 0.3413], ["C", 0.5, 0.3333, 0.3413], ["C", 0.6667, 0.6667, 0.3413], ["C", 0.8333, 0.0, 0.3413], ["C", 0.6667, 0.1667, 0.3413], ["C", 0.8333, 0.5, 0.3413], ["C", 0.0, 0.8333, 0.3413], ["C", 0.0, 0.3333, 0.3413], ["H", 0.1667, 0.6667, 0.3195], ["H", 0.3333, 0.0, 0.3195], ["H", 0.1667, 0.1667, 0.3195], ["H", 0.3333, 0.5, 0.3195], ["H", 0.5, 0.8333, 0.3195], ["H", 0.5, 0.3333, 0.3195], ["H", 0.6667, 0.6667, 0.3195], ["H", 0.8333, 0.0, 0.3195], ["H", 0.6667, 0.1667, 0.3195], ["H", 0.8333, 0.5, 0.3195], ["H", 0.0, 0.8333, 0.3195], ["H", 0.0, 0.3333, 0.3195], ["Si", 0.0044, 0.5029, 0.9985], ["Si", 0.1705, 0.8353, 0.9997], ["Si", 0.9933, 0.9969, 0.9987], ["Si", 0.1668, 0.3305, 0.9974], ["Si", 0.3335, 0.6696, 1.0], ["Si", 0.3381, 0.1706, 0.0016], ["Si", 0.4985, 0.4976, 1.0], ["Si", 0.6624, 0.8369, 0.9998], ["Si", 0.5001, 0.0014, 0.0012], ["Si", 0.6653, 0.3335, 0.0005], ["Si", 0.8351, 0.6676, 0.0066], ["Si", 0.8337, 0.1655, 0.9967], ["C", 0.1678, 0.6679, 0.0129], ["C", 0.335, 0.0026, 0.0134], ["C", 0.1652, 0.1632, 0.0118], ["C", 0.3338, 0.5012, 0.0116], ["C", 0.4991, 0.8338, 0.0139], ["C", 0.502, 0.3363, 0.0144], ["C", 0.6661, 0.6688, 0.0114], ["C", 0.8304, 0.9995, 0.0122], ["C", 0.6689, 0.1687, 0.0119], ["C", 0.8341, 0.4998, 0.0125], ["C", 0.0011, 0.8344, 0.0129], ["C", 0.9999, 0.3329, 0.0113], ["Si", 0.1673, 0.6665, 0.0512], ["Si", 0.3337, 0.0003, 0.0516], ["Si", 0.1657, 0.1659, 0.0508], ["Si", 0.3325, 0.4996, 0.0507], ["Si", 0.4999, 0.8336, 0.0518], ["Si", 0.4997, 0.3333, 0.0521], ["Si", 0.666, 0.6673, 0.0518], ["Si", 0.8328, 0.0007, 0.0509], ["Si", 0.6674, 0.167, 0.0509], ["Si", 0.8338, 0.4993, 0.0519], ["Si", 0.0009, 0.8341, 0.052], ["Si", 0.0001, 0.3329, 0.0502], ["C", 0.1667, 0.5, 0.0642], ["C", 0.3333, 0.8333, 0.0642], ["C", 0.1667, 1.0, 0.0642], ["C", 0.3333, 0.3333, 0.0642], ["C", 0.5, 0.6667, 0.0642], ["C", 0.5, 0.1667, 0.0642], ["C", 0.6667, 0.5, 0.0642], ["C", 0.8333, 0.8333, 0.0642], ["C", 0.6667, 1.0, 0.0642], ["C", 0.8333, 0.3333, 0.0642], ["C", 0.0, 0.6667, 0.0642], ["C", 0.0, 0.1667, 0.0642], ["Si", 0.1667, 0.5, 0.1029], ["Si", 0.3333, 0.8333, 0.1029], ["Si", 0.1667, 1.0, 0.1029], ["Si", 0.3333, 0.3333, 0.1029], ["Si", 0.5, 0.6667, 0.1029], ["Si", 0.5, 0.1667, 0.1029], ["Si", 0.6667, 0.5, 0.1029], ["Si", 0.8333, 0.8333, 0.1029], ["Si", 0.6667, 1.0, 0.1029], ["Si", 0.8333, 0.3333, 0.1029], ["Si", 0.0, 0.6667, 0.1029], ["Si", 0.0, 0.1667, 0.1029], ["C", 0.1667, 0.6667, 0.1158], ["C", 0.3333, 0.0, 0.1158], ["C", 0.1667, 0.1667, 0.1158], ["C", 0.3333, 0.5, 0.1158], ["C", 0.5, 0.8333, 0.1158], ["C", 0.5, 0.3333, 0.1158], ["C", 0.6667, 0.6667, 0.1158], ["C", 0.8333, 0.0, 0.1158], ["C", 0.6667, 0.1667, 0.1158], ["C", 0.8333, 0.5, 0.1158], ["C", 0.0, 0.8333, 0.1158], ["C", 0.0, 0.3333, 0.1158], ["Si", 0.1667, 0.6667, 0.1544], ["Si", 0.3333, 0.0, 0.1544], ["Si", 0.1667, 0.1667, 0.1544], ["Si", 0.3333, 0.5, 0.1544], ["Si", 0.5, 0.8333, 0.1544], ["Si", 0.5, 0.3333, 0.1544], ["Si", 0.6667, 0.6667, 0.1544], ["Si", 0.8333, 0.0, 0.1544], ["Si", 0.6667, 0.1667, 0.1544], ["Si", 0.8333, 0.5, 0.1544], ["Si", 0.0, 0.8333, 0.1544], ["Si", 0.0, 0.3333, 0.1544], ["C", 1.0, 0.5, 0.1671], ["C", 0.1667, 0.8333, 0.1671], ["C", 0.0, 0.0, 0.1671], ["C", 0.1667, 0.3333, 0.1671], ["C", 0.3333, 0.6667, 0.1671], ["C", 0.3333, 0.1667, 0.1671], ["C", 0.5, 0.5, 0.1671], ["C", 0.6667, 0.8333, 0.1671], ["C", 0.5, 1.0, 0.1671], ["C", 0.6667, 0.3333, 0.1671], ["C", 0.8333, 0.6667, 0.1671], ["C", 0.8333, 0.1667, 0.1671], ["Si", 1.0, 0.5, 0.2058], ["Si", 0.1667, 0.8333, 0.2058], ["Si", 0.0, 0.0, 0.2058], ["Si", 0.1667, 0.3333, 0.2058], ["Si", 0.3333, 0.6667, 0.2058], ["Si", 0.3333, 0.1667, 0.2058], ["Si", 0.5, 0.5, 0.2058], ["Si", 0.6667, 0.8333, 0.2058], ["Si", 0.5, 1.0, 0.2058], ["Si", 0.6667, 0.3333, 0.2058], ["Si", 0.8333, 0.6667, 0.2058], ["Si", 0.8333, 0.1667, 0.2058], ["C", 0.1667, 0.6667, 0.2187], ["C", 0.3333, 0.0, 0.2187], ["C", 0.1667, 0.1667, 0.2187], ["C", 0.3333, 0.5, 0.2187], ["C", 0.5, 0.8333, 0.2187], ["C", 0.5, 0.3333, 0.2187], ["C", 0.6667, 0.6667, 0.2187], ["C", 0.8333, 0.0, 0.2187], ["C", 0.6667, 0.1667, 0.2187], ["C", 0.8333, 0.5, 0.2187], ["C", 0.0, 0.8333, 0.2187], ["C", 0.0, 0.3333, 0.2187], ["H", 0.1667, 0.6667, 0.2406], ["H", 0.3333, 0.0, 0.2406], ["H", 0.1667, 0.1667, 0.2406], ["H", 0.3333, 0.5, 0.2406], ["H", 0.5, 0.8333, 0.2406], ["H", 0.5, 0.3333, 0.2406], ["H", 0.6667, 0.6667, 0.2406], ["H", 0.8333, 0.0, 0.2406], ["H", 0.6667, 0.1667, 0.2406], ["H", 0.8333, 0.5, 0.2406], ["H", 0.0, 0.8333, 0.2406], ["H", 0.0, 0.3333, 0.2406], ["O", 0.2558, 0.3618, 0.8523], ["Si", 0.4301, 0.4226, 0.7768], ["O", 0.5997, 0.5724, 0.8595], ["Si", 0.06, 0.8158, 0.6989], ["O", 0.509, 0.4832, 0.9666], ["O", 0.9729, 0.7023, 0.7248], ["N", 0.3985, 0.6152, 0.8241], ["O", 0.5354, 0.5056, 0.5939], ["O", 0.0533, 0.9662, 0.7012], ["O", 0.7985, 0.4635, 0.7558], ["Ca", 0.7949, 0.5095, 0.6774], ["O", 0.498, 0.9856, 0.9679], ["N", 0.4882, 0.8703, 0.9198], ["O", 0.6574, 0.179, 0.7502], ["O", 0.4116, 0.2905, 0.6497], ["O", 0.314, 0.1395, 0.5922], ["Si", 0.1501, 0.1489, 0.7029], ["O", 0.6779, 0.3623, 0.5935], ["O", 0.9087, 0.2878, 0.7739], ["O", 0.6824, 0.966, 0.639], ["Si", 0.3428, 0.3288, 0.675], ["Ca", 0.2181, 0.7664, 0.7525], ["Si", 0.2251, 0.8379, 0.8505], ["O", 0.6336, 0.8334, 0.9656], ["Ca", 0.2096, 0.5459, 0.8702], ["O", 0.4835, 0.7168, 0.8749], ["Si", 0.4892, 0.844, 0.9525], ["Ca", 0.5363, 0.2791, 0.7273], ["Si", 0.5101, 0.3419, 0.9537], ["Ca", 0.1742, 0.0232, 0.944], ["Si", 0.1825, 0.5055, 0.6071], ["N", 0.9134, 0.3453, 0.7192], ["Ca", 0.5391, 0.6486, 0.7156], ["O", 0.1705, 0.3214, 0.9651], ["Ca", 0.4417, 0.1055, 0.6647], ["O", 0.0731, 0.8277, 0.9147], ["Ca", 0.8578, 0.2348, 0.8182], ["O", 0.4057, 0.4918, 0.6847], ["O", 0.9731, 0.9752, 0.9658], ["O", 0.4273, 0.92, 0.7684], ["O", 0.2925, 0.7994, 0.8777], ["O", 0.6636, 0.9243, 0.7512], ["Si", 0.8292, 0.3201, 0.7492], ["Si", 0.3679, 0.8403, 0.6992], ["O", 0.6826, 0.5247, 0.7153], ["O", 0.778, 0.728, 0.7526], ["O", 0.8884, 0.4681, 0.8166], ["O", 0.5046, 0.3265, 0.9218], ["Ca", 0.45, 0.7966, 0.6279], ["N", 0.8342, 0.1439, 0.597], ["O", 0.8244, 0.1079, 0.6848], ["O", 0.3179, 0.652, 0.5918], ["O", 0.9961, 0.7327, 0.6711], ["O", 0.4055, 0.5197, 0.7539], ["Ca", 0.8575, 0.9603, 0.7286], ["Ca", 0.1475, 0.6863, 0.9327], ["O", 0.0062, 0.5135, 0.9659], ["Ca", 0.9876, 0.8055, 0.6277], ["O", 0.1613, 0.8455, 0.5918], ["O", 0.9184, 0.3754, 0.6649], ["O", 0.6836, 0.8424, 0.5946], ["Ca", 0.1395, 0.3808, 0.7562], ["Ca", 0.1757, 0.1817, 0.6265], ["Si", 0.0887, 0.9404, 0.8913], ["O", 0.2291, 0.8692, 0.7061], ["O", 0.2723, 0.356, 0.7951], ["Ca", 0.8286, 0.7617, 0.8572], ["O", 0.1021, 0.4967, 0.9076], ["Si", 0.3064, 0.9908, 0.6056], ["O", 0.7309, 0.5261, 0.6366], ["Ca", 0.8165, 0.9609, 0.9338], ["Ca", 0.8344, 0.3232, 0.6221], ["O", 0.726, 0.8367, 0.6871], ["Ca", 0.1642, 0.4764, 0.6804], ["Si", 0.2716, 0.441, 0.8234], ["O", 0.9364, 0.9437, 0.8917], ["O", 0.4521, 0.2919, 0.7668], ["Si", 0.539, 0.6725, 0.8458], ["O", 0.0913, 0.1766, 0.731], ["N", 0.4569, 0.9855, 0.5981], ["O", 0.1766, 0.848, 0.9674], ["O", 0.3183, 0.6848, 0.7127], ["O", 0.9026, 0.9778, 0.6414], ["O", 0.0956, 0.8711, 0.8605], ["O", 0.5696, 0.5235, 0.7955], ["Ca", 0.5863, 0.7416, 0.7871], ["O", 0.0275, 0.502, 0.5944], ["O", 0.3691, 0.1938, 0.9678], ["Si", 0.8046, 0.6066, 0.7389], ["O", 0.8231, 0.6529, 0.5919], ["O", 0.8315, 0.1508, 0.9637], ["O", 0.9704, 0.9849, 0.5945], ["O", 0.4066, 0.8699, 0.6678], ["O", 0.3535, 0.9717, 0.8348], ["O", 0.508, 0.2201, 0.862], ["Si", 0.562, 0.996, 0.7485], ["Si", 0.8124, 0.9907, 0.6117], ["N", 0.1561, 0.2432, 0.6744], ["O", 0.3331, 0.2066, 0.7012], ["Si", 0.4739, 0.8568, 0.8853], ["O", 0.498, 0.9755, 0.7165], ["O", 0.1205, 0.5906, 0.7807], ["N", 0.5723, 0.0167, 0.8707], ["O", 0.6515, 0.3408, 0.9671], ["O", 0.2128, 0.5567, 0.638], ["O", 0.6293, 0.1635, 0.8201], ["Si", 0.0599, 0.5509, 0.8111], ["Ca", 0.4234, 0.3524, 0.8776], ["O", 0.1053, 0.4304, 0.823], ["Si", 0.68, 0.5096, 0.6061], ["Si", 0.5219, 0.0938, 0.8459], ["Ca", 0.0138, 0.346, 0.9403], ["O", 0.6842, 0.8076, 0.8317], ["O", 0.6652, 0.2497, 0.6864], ["Si", 0.7785, 0.9653, 0.6654], ["Si", 0.8265, 0.2639, 0.6898], ["Ca", 0.653, 0.3707, 0.8003], ["O", 0.2426, 0.9868, 0.6356], ["Ca", 0.487, 0.1197, 0.9042], ["N", 0.1773, 0.3542, 0.5964], ["O", 0.2384, 0.0893, 0.8983], ["O", 0.1394, 0.6877, 0.8333], ["O", 0.35, 0.6971, 0.9662]]}, "definitions": "The barrier for holes is the channel's valence edge less the insulator's, and that for electrons is the insulator's conduction edge less the channel's. By our own rule, the glass's valence edge passes over one filled level for every 20 anions, which in oxides usually puts it 0.2 to 0.7 eV under the highest, and with nitrogen can put it further. Its conduction edge passes over up to as many empty levels that are spread over fewer than ten atoms.", "run_times": ["r²SCAN and HSE06 on the channel's crystal (8 atoms): 8 s on 16 vCPUs (Intel Xeon).", "melt, quench and vibrations of the glass with PET-MAD, 6 runs (117 atoms): 1,883 to 2,246 s each on 4 vCPUs (AMD EPYC).", "r²SCAN relaxation of the glass in the DFT code, 6 runs (117 atoms): 267 to 986 s each on 16 vCPUs (Intel Xeon).", "levels of the glass in the DFT code, once with HSE06 and twice with dielectric-dependent PBE0, 6 runs (117 atoms): 389 to 621 s each on 16 vCPUs (Intel Xeon).", "melt and quench of the insulator on the channel with PET-MAD, 10 runs (291 atoms): 505 to 1,709 s each on 16 vCPUs (AMD EPYC, Intel Xeon).", "r²SCAN relaxation of the stack in the DFT code, 10 runs (387 atoms): 194 to 575 s each on 16 vCPUs (Intel Xeon)."]}